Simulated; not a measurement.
{"formula": "Li3NpS3", "space_group": "R-3", "property": "refractive index and optical absorption", "method": {"name": "r²SCAN by independent particles, moved to HSE06's gap, without excitons, local fields, phonons or spin–orbit coupling", "program": "dft", "known_error": "We have no test on magnets, and in our tests on 54 other crystals with direct gaps over 1.2 eV, it missed the refractive index measured below the gap by 3% on average."}, "notes": ["In a magnet one shift for all transitions is crude, and those within an ion's own shell, which colour many such crystals, are missing. Its magnetic order, with its orbitals, has less symmetry than the given structure, and so adds to any difference between polarisations. Domains, or warmth, would average that part out. With Np, spin–orbit coupling could lower the edge by anything from almost nothing to about 1.2 eV, and no value from this spectrum is corrected for that. If p, d or f levels of Np form a band edge, spin–orbit coupling mixes them, which can brighten a weak or forbidden transition, though not one that parity forbids, and can shrink the spread between polarisations. r²SCAN misplaces the f levels of Np, so the transitions from or to them are unreliable.", "Spin–orbit coupling, which is left out, splits a partly filled f shell, and may change the gap and this spectrum markedly.", "The onsets share the error of HSE06's gap. We have no test on such magnets, and in our tests on four magnetic dioxides of actinides HSE06 missed the measured gap by 0.3 eV on average.", "The remaining notes are on the crystal's structure and ground state.", "A partly filled 5f shell has several states in r²SCAN, and a calculation can end in one that is up to 0.1 eV per atom above the lowest, with another gap and another ranking of the magnetic orders.", "The ground state's moments on neptunium are the spins alone, without the orbital moments that spin–orbit coupling brings. The real moments on neptunium, and their order, may be quite different, or they may vanish.", "r²SCAN puts the filled 5f levels of neptunium too high and the empty ones too low, so the real gap may be much wider than r²SCAN's.", "With spin–orbit coupling a gap in r²SCAN is usually too narrow, so it needn't be nearer the real one than the gap without.", "r²SCAN can choose the wrong magnetic order, or give one to a crystal that really has none."], "caution": "Some of these results are doubtful; see the notes after them.", "values": {"refractive_index_at_long_wavelengths": 2.18, "electronic_permittivity": 4.77, "refractive_index_at_589_nm": 2.34, "refractive_index_at_589_nm_by_polarisation": {"across c": 2.39, "along c": 2.24}, "birefringence_at_long_wavelengths": 0.088, "birefringence_at_589_nm": 0.192, "abbe_number": null, "onset_of_direct_absorption_at_1_per_μm_eV": 2.62, "onset_above_band_gap_eV": 0.07, "onset_of_direct_absorption_at_10_per_μm_eV": 2.67, "direct_absorption_at_589_nm_per_μm": 0, "efficiency_of_an_ideal_solar_cell_0.5_μm_thick_by_direct_absorption_percent": 9.9}, "structure": {"cell": {"a": 7.074, "c": 19.735}, "sites": [["Li", "18f", 0.01, 0.3066, 0.1228], ["Np", "6c", 0, 0, 0.3335], ["S", "18f", 0.0039, 0.363, 0.9145]], "relaxed_in": "r²SCAN", "starting_structure": "a calculated one from the Alexandria database"}, "ground_state": {"method": "r²SCAN", "program": "dft", "energy_above_hull_meV_per_atom": 34, "magnetic_order": "antiferromagnetic"}, "notes_on_the_results": {"notes": ["Every transition is moved up by 1.09 eV, which makes the least direct gap 2.62 eV, as in HSE06. The band gap in HSE06 is 2.54 eV, and without phonons nothing is absorbed between the two.", "The transition across r²SCAN's least direct gap is weak: its Kane energy 2|p|²/m is 0.02 eV, as a mean over polarisations (0.02 across c and 0.03 along c). That is summed over the 2 transitions within about 0.03 eV of the lowest. The first transition at that point whose mean Kane energy is 1 eV or more lies 2.99 eV higher. But absorption is strong just above that gap, so the transition across the least direct gap doesn't describe the edge.", "Some polarisation reaches 1 per μm at 2.62 eV, and at 2.78 eV all of them do, a spread of 0.17 eV.", "Up to 10 eV, the mean ε₂, smoothed by 0.1 eV, has peaks of 2.2 at 3.1 eV, 5.9 at 6.0 eV and 7.5 at 8.9 eV.", "The mean index rises by 0.2820 from 656 to 486 nm, for an Abbe number of 4.8, which doesn't count, since the crystal absorbs at or near those wavelengths.", "Sunlight (AM1.5G) offers 5.7 mA/cm² above the band gap of 2.54 eV, of which a film 500 nm thick on a mirror, with no reflection at its front, absorbs 4.8 by direct transitions. With only the radiative loss of a perfect absorber with that gap, a film's efficiency would be 9.9%.", "The order of its spins splits polarisations that the given structure makes alike, so the spread of the onsets is unsure, and the birefringence may owe something to that order."]}, "run_times": {"this_property": ["HSE06 single point with band energies, 2 runs (28 atoms, 18 k-points, bands at 7 k-points, spin-polarised): 15 min each on 32 vCPUs (AMD EPYC).", "PBEsol+U single point, with its SCF unconverged (28 atoms, 4 k-points, spin-polarised): 5.3 min on 4 vCPUs (Intel Xeon).", "PBEsol+U single point, 2 runs (28 atoms, 4 k-points, spin-polarised): 18 s to 5.8 min each on 4 vCPUs (Intel Xeon).", "PBEsol+U search for the lowest filling of the orbitals (28 atoms, 4 k-points, spin-polarised, light settings): 3.6 min on 4 vCPUs (Intel Xeon).", "r²SCAN single point with independent-particle optics, 2 runs (28 atoms, 72 k-points, spin-polarised): 15 min (1 k-point for the optics, 93 empty bands) and 92 min (157 empty bands, k·p interpolation between the k-points) on 16 vCPUs (Intel Xeon).", "Together these used 45 vCPU-hours."]}}